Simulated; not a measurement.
{"material": "amorphous SiO₂/largely crystalline HfO₂ with an oxide layer of 50% Ga and 50% Sr", "family": "dipole layers between amorphous silica and largely crystalline hafnia", "design": {"dopant": "Sr", "codopant": "Ga", "share": 50}, "added_cations_1e14_per_cm2": {"Ga": 3.63, "Sr": 3.63}, "method": "Learned potentials made this structure. NEP89 quenched the two films, and PET-MAD relaxed them, and then, with every mass set to 25 u, melted the middle of the stack at 5000 K, held it at 3200 K for 4.5 ps, cooled it to 1400 K in 9 ps and then to 100 K, and relaxed it. r²SCAN at 500 eV (PAW, Γ point, dipole correction) then relaxed it for up to 12 steps, towards 0.12 eV/Å. Atoms tagged 0 stayed where the potentials put them, and those tagged 2 moved as one body. The undoped stacks' and crystalline oxides' values were calculated beforehand in the DFT code, with the same PAW files. A threshold shift is the vacuum step of a blank, which is the same stack with a layer of HfO₂, less this stack's.", "check_against_measurements": "This method missed its check: for six elements, differences between mean shifts were 0.32 V off, where 0.25 was allowed and predicting no change gives 0.44. That supports a large change's direction, and not its size. The other quantities are unchecked. No measured shift was compared for Ga. Measured with Sr alone, in other stacks: the most negative of five caps of unknown dose (Kirsch et al., Applied Physics Letters, 2008), whose shifts were 0.25 to 0.6 V in size (Sivasubramani et al., VLSI Symposium 2007).", "limits": "There is no silicon channel, gate metal or fixed charge, and the layer was put at the interface by hand. The potentials have no explicit long-range electrostatics. PET-MAD's energies favour large dipoles more than r²SCAN's do, so it probably exaggerates differences between layers. The slab's free faces can set its gap. The melt's height is fixed by an assumed volume for each oxide, which the added thickness mostly repeats.", "note": "This is one small glass. Its step scatters from glass to glass by 0.6 to 1.2 V, depending on the layer, so only the mean of many is a prediction. A state's shares are as the DFT code divides it among the atoms, and another division would give other shares.", "zero_of_the_shifts": "The blank only adds HfO₂ to HfO₂, which should shift nothing, yet its vacuum step lies 0.26 ± 0.05 V from that of the stack with no layer, for an unknown cause. So the zero of these shifts is unsure by about that much, and those from the blank were mostly more negative than the measured ones.", "threshold_shift_of_all_cells_V": {"mean": -0.615, "standard_error": 0.08, "cells": 128, "mean_from_the_stack_with_no_layer": -0.35}, "r2SCAN": {"vacuum_step_hafnia_less_silica_eV": -0.372, "slab_gap_eV": 3.92, "highest_filled_state_shares": {"Si": 0.0, "O": 0.95, "Hf": 0.05, "Ga": 0.0, "Sr": 0.0}, "lowest_empty_state_shares": {"Si": 0.06, "O": 0.58, "Hf": 0.21, "Ga": 0.09, "Sr": 0.06}, "threshold_shift_V": -0.894, "largest_force_left_eV_per_angstrom": 0.118, "dopants": {"Ga": {"effective_coordination_number": 4.13, "oxygen_bond_angstrom": 1.864, "share_of_its_oxygens_on_Si": 0.64, "share_of_its_oxygens_on_Hf": 0.36}, "Sr": {"effective_coordination_number": 5.47, "oxygen_bond_angstrom": 2.566, "share_of_its_oxygens_on_Si": 0.5, "share_of_its_oxygens_on_Hf": 0.65}}, "Si_O_Si_bridges": 41, "oxygens_on_one_Si": 14, "O_O_bonds": 0}, "structure_from_the_learned_potentials": {"cell_angstrom": [10.5, 10.5, 29.0], "elements": "Si O Si O O O O O O Si O O Si O O O Si O O O Si O O O Si O O O O O Si O Si Si Si Si Si Si O O O O O Si Si O O O Si O O Si O Si Si O O Si O Si O O O O Si O O O O O Si O O O O Hf O O O O Hf O O Hf O Hf Hf O O O O O Hf O Hf O Hf O Hf Hf Hf O Hf O Hf O Hf O Hf O O Hf O O Hf O Hf O O O O O O Hf Hf Hf Hf O O O O Hf O O O O O O O O O Hf O O Ga O O Sr O O O Ga Sr O Ga O Sr Sr O O O Ga", "tags": "110101100111101110000000111110101111000111001001001010011001101110010001122221121222121211112112111212122211222112112211121112211222222211112212111111111111111111", "positions_angstrom": [[6.831, 9.405, 12.096], [9.82, 1.696, 11.283], [9.562, 9.841, 6.664], [5.388, 9.843, 12.711], [8.583, 8.67, 6.056], [7.247, 7.921, 12.721], [0.077, 4.905, 14.696], [3.155, 3.699, 8.219], [9.185, 4.072, 5.959], [1.16, 4.571, 13.544], [1.209, 9.716, 10.056], [0.469, 7.59, 11.662], [7.885, 8.269, 9.803], [2.905, 9.26, 7.952], [3.598, 7.835, 12.467], [5.627, 3.627, 9.901], [2.626, 9.066, 9.55], [1.441, 1.63, 7.655], [7.373, 2.01, 6.139], [2.531, 6.176, 7.669], [7.741, 3.559, 6.59], [5.068, 5.57, 7.949], [2.299, 7.861, 5.728], [6.284, 1.317, 8.41], [0.688, 2.546, 11.365], [1.274, 2.957, 9.941], [9.24, 9.066, 10.247], [4.338, 3.857, 12.277], [2.419, 4.114, 17.947], [8.574, 0.166, 7.681], [3.911, 9.376, 12.145], [7.752, 3.458, 8.246], [1.483, 0.393, 13.115], [6.76, 2.635, 9.287], [4.879, 4.599, 10.98], [7.451, 8.68, 17.077], [7.122, 0.737, 7.154], [2.515, 6.272, 6.051], [0.587, 4.054, 7.675], [1.179, 0.875, 14.631], [5.348, 6.432, 17.798], [3.627, 5.272, 10.15], [2.121, 0.061, 5.751], [1.067, 1.28, 6.086], [7.233, 6.46, 11.853], [4.037, 5.784, 5.574], [10.129, 0.573, 5.751], [2.589, 7.507, 9.882], [3.575, 5.255, 8.503], [0.416, 9.106, 7.176], [5.792, 5.865, 11.471], [7.108, 8.424, 6.755], [8.009, 5.452, 12.814], [5.492, 5.781, 6.388], [1.964, 9.177, 6.626], [3.723, 9.773, 10.581], [2.921, 10.13, 13.221], [1.657, 3.068, 8.391], [7.347, 8.009, 8.314], [8.319, 1.599, 11.887], [8.01, 6.796, 10.48], [6.373, 9.893, 6.596], [3.821, 2.36, 16.025], [2.338, 3.638, 14.244], [0.142, 9.061, 11.096], [0.985, 2.749, 5.377], [1.237, 5.369, 5.503], [7.414, 2.038, 10.634], [6.233, 7.219, 6.122], [6.572, 4.59, 6.062], [0.334, 4.105, 6.074], [7.529, 9.872, 15.973], [7.439, 1.334, 19.789], [2.357, 8.129, 21.803], [0.594, 3.196, 23.618], [4.106, 7.015, 22.089], [5.852, 5.609, 21.604], [4.357, 5.8, 15.086], [3.97, 9.546, 19.392], [7.61, 0.389, 23.555], [5.756, 0.191, 19.488], [4.102, 3.2, 23.616], [0.601, 0.387, 23.561], [4.1, 1.764, 22.091], [6.28, 9.06, 18.223], [0.606, 7.012, 22.096], [7.425, 2.659, 18.263], [7.598, 3.198, 23.614], [7.98, 4.955, 15.405], [7.152, 7.3, 16.214], [2.429, 1.516, 18.043], [0.279, 9.96, 12.512], [9.348, 4.348, 23.191], [7.653, 6.628, 19.921], [5.888, 5.467, 19.528], [2.344, 0.352, 21.606], [0.31, 7.791, 17.838], [2.387, 7.008, 17.896], [4.087, 2.815, 18.128], [2.348, 4.347, 23.191], [2.245, 0.17, 19.509], [5.85, 2.88, 21.796], [9.312, 5.327, 19.558], [4.099, 5.639, 23.557], [0.596, 1.762, 22.089], [4.112, 8.448, 23.618], [9.558, 4.104, 16.355], [9.432, 3.451, 18.405], [5.851, 4.349, 23.185], [7.606, 8.448, 23.616], [5.857, 8.132, 21.794], [4.178, 8.057, 18.053], [0.75, 4.387, 19.891], [9.349, 5.608, 21.61], [2.441, 5.572, 19.447], [4.206, 4.277, 19.611], [9.359, 9.6, 23.187], [9.36, 8.13, 21.802], [1.072, 9.537, 18.436], [0.714, 1.496, 19.982], [8.306, 2.454, 16.459], [0.611, 8.445, 23.623], [5.863, 3.811, 14.643], [0.898, 2.891, 18.604], [6.048, 5.519, 16.123], [7.601, 1.764, 22.085], [5.859, 9.597, 23.186], [9.783, 5.804, 17.54], [4.077, 8.944, 16.331], [5.854, 0.355, 21.604], [7.597, 5.641, 23.563], [7.606, 7.015, 22.09], [4.103, 0.389, 23.559], [2.347, 2.876, 21.806], [9.355, 0.355, 21.599], [2.342, 5.604, 21.608], [0.449, 3.859, 12.28], [7.472, 4.166, 19.632], [0.432, 8.12, 15.867], [4.114, 6.824, 19.981], [0.6, 5.637, 23.568], [2.358, 9.598, 23.191], [5.923, 4.008, 17.583], [9.348, 2.882, 21.798], [4.155, 4.253, 14.055], [1.774, 1.624, 12.119], [0.548, 2.666, 16.502], [5.343, 0.386, 15.542], [8.182, 2.483, 13.212], [0.464, 6.845, 19.808], [8.931, 8.632, 17.76], [7.478, 3.996, 13.829], [9.803, 0.208, 16.266], [2.008, 5.844, 13.043], [2.215, 6.925, 11.559], [5.716, 1.413, 17.849], [2.666, 7.623, 14.915], [9.122, 7.109, 14.558], [4.172, 1.548, 19.913], [7.895, 0.08, 12.385], [6.683, 9.12, 10.516], [2.085, 2.272, 15.55]]}, "structure_after_r2SCAN": {"cell_angstrom": [10.5, 10.5, 29.0], "elements": "Si O Si O O O O O O Si O O Si O O O Si O O O Si O O O Si O O O O O Si O Si Si Si Si Si Si O O O O O Si Si O O O Si O O Si O Si Si O O Si O Si O O O O Si O O O O O Si O O O O Hf O O O O Hf O O Hf O Hf Hf O O O O O Hf O Hf O Hf O Hf Hf Hf O Hf O Hf O Hf O Hf O O Hf O O Hf O Hf O O O O O O Hf Hf Hf Hf O O O O Hf O O O O O O O O O Hf O O Ga O O Sr O O O Ga Sr O Ga O Sr Sr O O O Ga", "tags": "110101100111101110000000111110101111000111001001001010011001101110010001122221121222121211112112111212122211222112112211121112211222222211112212111111111111111111", "positions_angstrom": [[6.88, 9.279, 12.082], [9.857, 1.499, 11.122], [9.562, 9.841, 6.664], [5.439, 9.695, 12.707], [8.583, 8.67, 6.056], [7.308, 7.781, 12.66], [0.16, 4.849, 14.571], [3.155, 3.699, 8.219], [9.185, 4.072, 5.959], [1.204, 4.419, 13.414], [1.251, 9.622, 10.04], [0.562, 7.424, 11.536], [7.906, 8.177, 9.794], [2.905, 9.26, 7.952], [3.671, 7.689, 12.371], [5.611, 3.578, 9.874], [2.681, 9.016, 9.538], [1.441, 1.63, 7.655], [7.373, 2.01, 6.139], [2.531, 6.176, 7.669], [7.741, 3.559, 6.59], [5.068, 5.57, 7.949], [2.299, 7.861, 5.728], [6.284, 1.317, 8.41], [0.697, 2.383, 11.305], [1.308, 2.913, 9.933], [9.28, 8.928, 10.23], [4.339, 3.663, 12.261], [2.512, 3.976, 17.732], [8.574, 0.166, 7.681], [3.971, 9.236, 12.101], [7.752, 3.458, 8.246], [1.525, 0.214, 13.049], [6.77, 2.618, 9.29], [4.86, 4.479, 11.012], [7.53, 8.539, 16.846], [7.122, 0.737, 7.154], [2.515, 6.272, 6.051], [0.587, 4.054, 7.675], [1.241, 0.691, 14.563], [5.459, 6.304, 17.589], [3.626, 5.215, 10.172], [2.121, 0.061, 5.751], [1.067, 1.28, 6.086], [7.26, 6.318, 11.789], [4.037, 5.784, 5.574], [10.129, 0.573, 5.751], [2.697, 7.451, 9.798], [3.575, 5.255, 8.503], [0.416, 9.106, 7.176], [5.796, 5.729, 11.507], [7.108, 8.424, 6.755], [8.113, 5.302, 12.667], [5.492, 5.781, 6.388], [1.964, 9.177, 6.626], [3.787, 9.706, 10.558], [2.971, 9.981, 13.154], [1.657, 3.068, 8.391], [7.347, 8.009, 8.314], [8.39, 1.471, 11.806], [7.979, 6.674, 10.392], [6.373, 9.893, 6.596], [3.948, 2.36, 15.686], [2.307, 3.434, 14.109], [0.199, 8.907, 11.05], [0.985, 2.749, 5.377], [1.237, 5.369, 5.503], [7.438, 2.022, 10.631], [6.233, 7.219, 6.122], [6.572, 4.59, 6.062], [0.334, 4.105, 6.074], [7.611, 9.734, 15.746], [7.526, 1.172, 19.545], [2.456, 7.968, 21.567], [0.693, 3.034, 23.382], [4.204, 6.854, 21.854], [5.95, 5.448, 21.368], [4.382, 5.508, 14.989], [4.067, 9.404, 19.157], [7.709, 0.227, 23.319], [5.845, 0.042, 19.254], [4.2, 3.038, 23.381], [0.699, 0.225, 23.325], [4.198, 1.603, 21.856], [6.375, 8.927, 17.996], [0.704, 6.851, 21.861], [7.504, 2.511, 18.043], [7.696, 3.037, 23.378], [8.073, 4.84, 15.254], [7.212, 7.174, 15.978], [2.544, 1.377, 17.706], [0.31, 9.77, 12.487], [9.447, 4.187, 22.956], [7.745, 6.483, 19.683], [5.985, 5.329, 19.306], [2.443, 0.191, 21.371], [0.402, 7.664, 17.644], [2.477, 6.856, 17.657], [4.197, 2.711, 17.926], [2.446, 4.186, 22.956], [2.37, 0.055, 19.25], [5.948, 2.719, 21.561], [9.386, 5.168, 19.347], [4.197, 5.478, 23.322], [0.694, 1.601, 21.854], [4.211, 8.286, 23.382], [9.649, 3.997, 16.176], [9.516, 3.317, 18.215], [5.95, 4.188, 22.95], [7.704, 8.287, 23.38], [5.955, 7.971, 21.559], [4.266, 7.908, 17.834], [0.838, 4.244, 19.677], [9.448, 5.447, 21.375], [2.515, 5.439, 19.222], [4.301, 4.123, 19.398], [9.458, 9.439, 22.952], [9.458, 7.969, 21.567], [1.179, 9.412, 18.216], [0.847, 1.351, 19.735], [8.404, 2.313, 16.264], [0.709, 8.284, 23.388], [6.018, 3.626, 14.488], [0.98, 2.764, 18.393], [6.124, 5.375, 15.918], [7.7, 1.603, 21.85], [5.957, 9.436, 22.951], [9.876, 5.683, 17.35], [4.161, 8.779, 16.113], [5.952, 0.194, 21.368], [7.696, 5.479, 23.328], [7.704, 6.854, 21.855], [4.201, 0.227, 23.324], [2.446, 2.715, 21.57], [9.453, 0.194, 21.364], [2.441, 5.443, 21.372], [0.402, 3.668, 12.23], [7.556, 4.015, 19.41], [0.533, 7.971, 15.684], [4.199, 6.671, 19.747], [0.698, 5.476, 23.333], [2.456, 9.436, 22.956], [6.0, 3.869, 17.378], [9.447, 2.721, 21.562], [4.204, 3.834, 14.117], [1.777, 1.438, 12.034], [0.604, 2.545, 16.32], [5.43, 0.231, 15.329], [8.382, 2.345, 13.142], [0.588, 6.703, 19.587], [9.012, 8.488, 17.529], [7.612, 3.849, 13.694], [9.857, 0.089, 16.116], [2.062, 5.656, 12.872], [2.322, 6.749, 11.428], [5.784, 1.27, 17.614], [2.736, 7.347, 14.793], [9.228, 6.998, 14.407], [4.241, 1.408, 19.662], [7.931, -0.028, 12.325], [6.709, 9.026, 10.504], [2.151, 2.089, 15.446]]}, "run_times": ["melt and quench of 2 cells with the learned potential PET-MAD, 64 runs (162 atoms): 2,303 to 5,479 s each on 4 vCPUs (AMD EPYC, Intel Xeon).", "r²SCAN relaxation, 128 runs (162 atoms): 106 to 926 s each on 16 vCPUs (AMD EPYC, Intel Xeon).", "HSE06 single point, 4 runs (162 atoms): 407 to 569 s each on 16 vCPUs (AMD EPYC)."]}